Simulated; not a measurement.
{"formula": "LaAlSi2", "space_group": "P-3m1", "property": "plasma frequency and Fermi velocity", "method": {"name": "r²SCAN", "program": "The DFT code and BoltzTraP2 26.3.1", "known_error": "In our tests on 28 metals, its plasma frequencies missed the measured ones by 13% in the median and were mostly too high, most of all in the magnets Fe and FeSn, at 1.7 and 2.6 times the measured."}, "notes": ["BoltzTraP2 interpolated the bands from 2646 irreducible k-points. The sums over the Fermi surface are at 300 K, without spin–orbit coupling. The plasma frequency is Drude's, unscreened. All electrons are taken to have one mean free path λ, which isn't calculated. Correlations that make electrons heavier are left out."], "values": {"plasma_frequency_eV": 3.72, "rms_fermi_velocity_1e5_m_per_s": 6.38, "resistivity_times_mean_free_path_1e-16_ohm_m2": 24.3, "lowest_plasma_frequency_eV": 1.49, "highest_plasma_frequency_eV": 4.43, "resistivity_times_mean_free_path_along_best_axis_1e-16_ohm_m2": 17.2, "resistivity_times_mean_free_path_along_worst_axis_1e-16_ohm_m2": 138}, "structure": {"cell": {"a": 4.173, "c": 11.534}, "sites": [["La", "2c", 0, 0, 0.1833], ["Al", "2d", "1/3", "2/3", 0.4196], ["Si", "2d", "1/3", "2/3", 0.0053], ["Si", "2d", "1/3", "2/3", 0.6409]], "relaxed_in": "r²SCAN", "starting_structure": "a measured one from the Crystallography Open Database"}, "ground_state": {"method": "r²SCAN", "program": "dft", "energy_above_hull_meV_per_atom": 0, "magnetic_order": "none"}, "notes_on_the_results": {"notes": ["The plasma frequency is 4.43 eV in the ab plane and 1.49 along c, with a root mean square of 3.72.", "The resistivity times λ is 17.2 × 10⁻¹⁶ Ω m² in the ab plane and 138 along c, with a harmonic mean of 24.3."]}, "run_times": {"this_property": ["r²SCAN single point with band energies (8 atoms, 400 k-points, bands at 58 k-points): 15 s on 4 vCPUs (Intel Xeon).", "r²SCAN single point with band energies, 9 runs (8 atoms, 400 k-points): from 4 s (bands at 320 k-points) to 16 s (bands at 946 k-points) on 16 vCPUs (AMD EPYC), summing to 79 s.", "BoltzTraP2, band interpolation and Boltzmann transport, 5 runs (8 atoms): from 5 s (5 bands, 58 irreducible k-points) to 54 s (5 bands, 2,646 irreducible k-points) on 4 vCPUs (Intel Xeon), summing to 81 s.", "Together these used 27 vCPU-minutes."]}}